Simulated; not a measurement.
{"material": "amorphous La₀.₈Hf₀.₂O₁.₆ on 4H-SiC", "family": "amorphous insulators on GaN and silicon carbide", "design": {"channel": "4H-SiC", "host": "La", "guest": "Hf", "share": 0.2, "nitrogen": 0}, "what": "one cell of amorphous La₀.₈Hf₀.₂O₁.₆", "formula": "Hf7La28O56", "method": "Quenched from the melt with the learned potential PET-MAD, which also gave the vibrations, and relaxed with its cell in r²SCAN (our DFT code). The gap with vibrations is from one snapshot, so its difference from the gap at rest is noisy. A gap is at Γ. It passes over one filled level for every 20 anions, and up to as many empty ones that are spread over fewer than ten atoms. The optical permittivity is from r²SCAN in VASP.", "check_against_measurements": {"summary": "Barriers for holes were compared with 18 photoemission values from three groups, mostly of simple oxides on GaN. A change of insulator within one group's values was 0.63 eV off, against 1.03 eV for predicting no change, but among the metal oxides alone it was hardly better than predicting no change. Barriers for electrons failed the same check (1.6 eV off, no better than no change), and oxynitrides, the interface's own dipole and the other properties are unchecked.", "properties": {"barrier for holes": {"bar": "missed, with an error in a change of 0.63 eV, where 0.5 was allowed and predicting no change gives 1.03", "least_change_taken_as_resolved": "0.65 eV"}}, "failed": {"barrier for electrons": "an error in a change of 1.63 eV, against a bar of 0.50 and 1.60 for predicting no change"}}, "known_limit": "Against 12 measured cases on GaN and SiC, ten of this method's conduction edges were within about 0.8 eV, as often high as low. MgO's was about 3 eV too low, and that of an oxide of Al and Ti 1.5 eV too high. So a change in the barrier for electrons between insulators was no better than predicting none.", "caveats": ["By our own rule, a cell is partly crystallised if its cations' strongest Bragg peak is over half a perfect crystal's. Glassy ones have 0.15 to 0.4 of it, and some lie between.", "The hybrid's gaps of these glasses can miss those of real films by about 2 eV either way. Silica's is 9.9 eV against a measured 8.9 (Afanas'ev and Stesmans, 2000), and MgO's barriers on GaN are 2.3 eV for holes and 0.1 for electrons, against a measured 1.2 and 2.8 (Supardan and colleagues, 2019)."], "quench_ps": 13.8, "partly_crystallised": true, "density_g_cm3": 6.723, "optical_permittivity_zz": 4.219, "gap_ev": {"r2scan": 3.935, "hse06": 4.943, "dielectric_dependent_pbe0": 5.572, "dielectric_dependent_pbe0_with_vibrations": 5.382}, "cations": {"Hf": {"anions_around": 5.571, "median_bond_angstrom": 2.072}, "La": {"anions_around": 6.786, "median_bond_angstrom": 2.477}}, "largest_force_left_ev_angstrom": 0.044, "structure_from_learned_potential": {"lattice_angstrom": [[11.39, 0.0, 0.0], [0.0, 11.39, 0.0], [0.0, 0.0, 11.39]], "sites_fractional": [["O", 0.051, 0.9718, 0.905], ["Hf", 0.9202, 0.8458, 0.8465], ["O", 0.9465, 0.0825, 0.1186], ["O", 0.2912, 0.1048, 0.8963], ["La", 0.159, 0.0571, 0.0743], ["La", 0.4158, 0.2343, 0.5938], ["O", 0.7995, 0.2524, 0.4395], ["O", 0.5395, 0.3964, 0.2722], ["La", 0.9403, 0.9488, 0.5055], ["O", 0.5933, 0.9431, 0.4035], ["La", 0.4243, 0.5693, 0.3588], ["La", 0.6688, 0.4045, 0.4424], ["O", 0.4664, 0.0441, 0.6486], ["O", 0.9166, 0.7777, 0.0158], ["La", 0.9055, 0.8955, 0.189], ["La", 0.1564, 0.0298, 0.7354], ["O", 0.1801, 0.9412, 0.5088], ["Hf", 0.0789, 0.6863, 0.0152], ["O", 0.0405, 0.1947, 0.7582], ["O", 0.3162, 0.3665, 0.97], ["O", 0.2237, 0.1787, 0.2232], ["O", 0.9069, 0.7953, 0.3699], ["Hf", 0.6591, 0.3674, 0.1411], ["O", 0.0488, 0.6961, 0.1934], ["O", 0.7793, 0.0596, 0.5681], ["La", 0.9286, 0.5626, 0.3062], ["Hf", 0.6909, 0.0941, 0.4117], ["O", 0.7894, 0.5746, 0.4529], ["O", 0.775, 0.217, 0.7763], ["La", 0.4422, 0.1967, 0.2703], ["O", 0.0107, 0.8771, 0.6915], ["La", 0.1787, 0.3759, 0.1504], ["La", 0.6547, 0.0736, 0.0632], ["O", 0.2714, 0.5812, 0.8172], ["La", 0.1517, 0.7693, 0.358], ["O", 0.5782, 0.5889, 0.804], ["O", 0.65, 0.5037, 0.0334], ["La", 0.9164, 0.2223, 0.2769], ["O", 0.7565, 0.2693, 0.0219], ["O", 0.5589, 0.206, 0.4534], ["O", 0.088, 0.2519, 0.0099], ["O", 0.2712, 0.3631, 0.6763], ["La", 0.6833, 0.3949, 0.84], ["La", 0.6597, 0.0439, 0.7352], ["O", 0.2946, 0.8647, 0.7357], ["O", 0.0438, 0.6127, 0.4783], ["O", 0.6619, 0.1716, 0.243], ["O", 0.8398, 0.0302, 0.3362], ["O", 0.7736, 0.7878, 0.6077], ["La", 0.3614, 0.5879, 0.007], ["O", 0.6951, 0.8766, 0.141], ["La", 0.1469, 0.3836, 0.8363], ["La", 0.8937, 0.5952, 0.6306], ["O", 0.536, 0.7141, 0.5731], ["O", 0.4808, 0.4305, 0.5204], ["O", 0.2798, 0.5973, 0.5422], ["O", 0.5753, 0.6763, 0.2843], ["O", 0.5379, 0.0873, 0.8963], ["O", 0.0483, 0.3955, 0.3158], ["Hf", 0.1934, 0.0835, 0.3848], ["La", 0.683, 0.7103, 0.0121], ["O", 0.2333, 0.7635, 0.0114], ["O", 0.116, 0.9597, 0.2683], ["La", 0.1617, 0.4252, 0.5055], ["La", 0.7003, 0.7623, 0.4172], ["Hf", 0.4226, 0.2293, 0.9257], ["La", 0.1736, 0.7122, 0.6944], ["O", 0.499, 0.316, 0.7916], ["La", 0.4788, 0.8614, 0.2252], ["O", 0.7947, 0.4066, 0.2474], ["O", 0.3076, 0.5301, 0.1969], ["O", 0.8018, 0.9762, 0.8813], ["La", 0.418, 0.5246, 0.6842], ["O", 0.5787, 0.8567, 0.809], ["O", 0.0328, 0.6919, 0.8377], ["La", 0.9169, 0.1583, 0.9265], ["O", 0.4461, 0.0232, 0.1105], ["O", 0.3641, 0.0259, 0.3709], ["O", 0.0257, 0.4348, 0.6594], ["O", 0.7899, 0.7108, 0.8248], ["O", 0.2732, 0.2391, 0.4477], ["Hf", 0.642, 0.7299, 0.7167], ["O", 0.7688, 0.435, 0.6556], ["La", 0.8982, 0.2595, 0.62], ["O", 0.4855, 0.7563, 0.0315], ["O", 0.3487, 0.7682, 0.3538], ["La", 0.4073, 0.9128, 0.9074], ["O", 0.1129, 0.5176, 0.0122], ["O", 0.519, 0.2604, 0.0688], ["La", 0.4053, 0.8954, 0.5324], ["O", 0.0353, 0.1417, 0.4581]]}, "structure_after_r2scan": {"lattice_angstrom": [[11.756, -0.258, -0.092], [-0.258, 11.069, -0.232], [-0.092, -0.232, 11.466]], "sites_fractional": [["O", 0.0474, 0.9732, 0.8988], ["Hf", 0.9212, 0.8417, 0.8436], ["O", 0.9535, 0.0781, 0.1219], ["O", 0.2954, 0.0931, 0.8969], ["La", 0.1599, 0.0406, 0.0707], ["La", 0.4135, 0.2233, 0.5728], ["O", 0.8015, 0.2631, 0.4403], ["O", 0.5445, 0.3969, 0.2699], ["La", 0.9439, 0.963, 0.5059], ["O", 0.5858, 0.9446, 0.3968], ["La", 0.4205, 0.5633, 0.3761], ["La", 0.6686, 0.4119, 0.4455], ["O", 0.484, 0.0434, 0.6453], ["O", 0.9164, 0.7736, 0.0099], ["La", 0.9011, 0.8914, 0.1888], ["La", 0.1535, 0.0278, 0.7354], ["O", 0.1623, 0.9532, 0.5047], ["Hf", 0.0773, 0.6903, 0.0142], ["O", 0.032, 0.1871, 0.754], ["O", 0.325, 0.3654, 0.9622], ["O", 0.2385, 0.1722, 0.2131], ["O", 0.9117, 0.7997, 0.3741], ["Hf", 0.6643, 0.373, 0.1422], ["O", 0.0409, 0.6973, 0.1901], ["O", 0.7771, 0.0714, 0.5672], ["La", 0.9294, 0.5718, 0.3195], ["Hf", 0.6908, 0.0984, 0.4123], ["O", 0.7911, 0.59, 0.4685], ["O", 0.7763, 0.2169, 0.7891], ["La", 0.4492, 0.1959, 0.2642], ["O", 0.0013, 0.8647, 0.6848], ["La", 0.1769, 0.371, 0.1573], ["La", 0.6536, 0.0697, 0.0622], ["O", 0.2711, 0.5842, 0.8162], ["La", 0.1529, 0.7793, 0.3536], ["O", 0.5808, 0.5787, 0.8003], ["O", 0.672, 0.5061, 0.0306], ["La", 0.8993, 0.2306, 0.2678], ["O", 0.7734, 0.2617, 0.0503], ["O", 0.5658, 0.2111, 0.4507], ["O", 0.0944, 0.2492, 0.0039], ["O", 0.2654, 0.3358, 0.6764], ["La", 0.6806, 0.3949, 0.8376], ["La", 0.6653, 0.0319, 0.7336], ["O", 0.2914, 0.8649, 0.7242], ["O", 0.05, 0.6187, 0.4877], ["O", 0.6645, 0.1725, 0.2446], ["O", 0.8322, 0.0276, 0.3373], ["O", 0.7483, 0.8269, 0.616], ["La", 0.3451, 0.5829, 0.0142], ["O", 0.6952, 0.8671, 0.1359], ["La", 0.1492, 0.3747, 0.8357], ["La", 0.8994, 0.5994, 0.6412], ["O", 0.5309, 0.706, 0.5681], ["O", 0.4857, 0.4287, 0.5268], ["O", 0.2822, 0.581, 0.5487], ["O", 0.5711, 0.6743, 0.3029], ["O", 0.5347, 0.0774, 0.8958], ["O", 0.0412, 0.3978, 0.3058], ["Hf", 0.1911, 0.0998, 0.3802], ["La", 0.6775, 0.713, 0.9888], ["O", 0.2196, 0.7913, 0.0209], ["O", 0.1193, 0.9631, 0.2655], ["La", 0.1496, 0.4106, 0.5047], ["La", 0.7027, 0.7739, 0.4218], ["Hf", 0.427, 0.226, 0.918], ["La", 0.1705, 0.6981, 0.6871], ["O", 0.4987, 0.3079, 0.7837], ["La", 0.4856, 0.843, 0.2203], ["O", 0.7899, 0.4218, 0.2575], ["O", 0.3093, 0.5275, 0.2044], ["O", 0.8035, 0.9671, 0.8846], ["La", 0.4115, 0.5075, 0.6944], ["O", 0.5778, 0.8403, 0.8116], ["O", 0.0335, 0.6885, 0.8371], ["La", 0.9192, 0.1555, 0.9316], ["O", 0.4604, 0.0211, 0.1267], ["O", 0.3557, 0.0584, 0.4141], ["O", 0.0264, 0.4406, 0.6697], ["O", 0.7926, 0.7004, 0.8039], ["O", 0.2721, 0.2754, 0.4215], ["Hf", 0.6384, 0.7215, 0.7054], ["O", 0.7708, 0.4347, 0.6603], ["La", 0.8895, 0.2629, 0.6275], ["O", 0.4805, 0.7473, 0.0251], ["O", 0.346, 0.7734, 0.3556], ["La", 0.4055, 0.9042, 0.8992], ["O", 0.1309, 0.5235, 0.0127], ["O", 0.5309, 0.2654, 0.0556], ["La", 0.4057, 0.8916, 0.5337], ["O", 0.0442, 0.1634, 0.4516]]}, "run_times": ["r²SCAN and HSE06 on the channel's crystal in our DFT code (8 atoms): 8 s on 16 vCPUs (Intel Xeon).", "melt, quench and vibrations of the glass with PET-MAD, 6 runs (91 atoms): 1,328 to 1,493 s each on 4 vCPUs (AMD EPYC).", "r²SCAN relaxation of the glass in our DFT code, 6 runs (91 atoms): 168 to 348 s each on 16 vCPUs (AMD EPYC, Intel Xeon).", "levels of the glass in our DFT code, once with HSE06 and twice with dielectric-dependent PBE0, 6 runs (91 atoms): 283 to 843 s each on 16 vCPUs (AMD EPYC, Intel Xeon).", "melt and quench of the insulator on the channel with PET-MAD, 10 runs (271 atoms): 712 to 1,707 s each on 16 vCPUs (AMD EPYC, Intel Xeon).", "r²SCAN relaxation of the stack in our DFT code, 10 runs (367 atoms): 239 to 702 s each on 16 vCPUs (AMD EPYC, Intel Xeon)."]}